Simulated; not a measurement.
{"formula": "BiSn2Te4", "space_group": "Fdd2", "property": "Bader charges", "method": {"name": "r²SCAN+rVV10, with Bader's analysis of the density", "program": "our DFT code", "known_error": "In our tests on over 100 crystals, our DFT code's and VASP's mean charges of an element differed by 0.01 e in the median, and by about 0.3 e at most, in perchlorates, where our DFT code's match a calculation with all the electrons."}, "notes": ["A Bader charge is not an oxidation state: in a salt it's usually smaller, and in an alloy it also counts how the atoms share the space.", "Our own script averages the atoms' charges, and gives any maximum of the density on a bond between two like atoms of a non-metal or metalloid to those atoms.", "Electrons between the atoms, as in an electride, count as an atom's unless the density has a maximum there.", "The values leave out spin–orbit coupling."], "structure": {"cell": {"a": 14.827, "b": 15.116, "c": 8.596}, "sites": [["Bi", "8a", 0, 0, 0], ["Sn", "16b", 0.012, 0.2478, 0.7816], ["Te", "16b", 0.1158, 0.3407, 0.0395], ["Te", "16b", 0.1229, 0.0854, 0.2805]], "relaxed_in": "r²SCAN+rVV10", "starting_structure": "a calculated one from the Alexandria database"}, "values": {"mean_charges_e": {"Bi": 0.78, "Sn": 0.74, "Te": -0.56}, "mean_basin_volumes_Å3": {"Bi": 26.8, "Sn": 24.5, "Te": 41.3}}, "ground_state": {"method": "r²SCAN+rVV10", "program": "our DFT code", "energy_above_hull_meV_per_atom": 76, "magnetic_order": "none"}, "run_times": {"this_property": ["Our DFT code, r²SCAN+rVV10 single point with Bader charges (14 atoms, 6×6×6 k-mesh): 36 s on 16 vCPUs (AMD EPYC)."]}}